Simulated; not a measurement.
{"formula": "Cs2PdPt2S4", "space_group": "Fmmm", "property": "orbital make-up of the electronic states", "method": {"name": "r²SCAN+rVV10, with Löwdin's projections of the states", "program": "our DFT code", "known_error": "In our tests on 61 crystals, our DFT code and VASP agreed within 0.05 eV on a centre and 1 point on a share nine times in ten, but another choice of orbitals often changes a share by 10 to 60% of itself, and typically moves a centre by 0.1 eV, or by 0.3 for an early metal's d and 0.7 for a metal's p."}, "notes": ["Our DFT code projects the states on free atoms' orbitals, made orthogonal by Löwdin's method, and our own script averages over energy, so counts and shares are approximate.", "A shell's centre is the mean energy of the middle 80% of its filled states, over all its element's atoms, and its marks are the means around their 10% and 90% points. Its count includes its share of the bonds, so a formally empty shell has one too.", "Energies are from the valence-band top, and states are counted down to −12 eV, or −17 for Cs 5p and S 3p. A shell may have gaps between its marks, so its centre is a mean and needn't be a level. Weight in a distant band can pull a mark far out, and the centre too.", "The shares of the highest filled and the lowest empty state are means over any states that are degenerate with them. Those within 0.3 eV can differ, since a flatter band nearby can outweigh that state.", "The rest of the states lies in shells that aren't named, such as most elements' outer s, or in no orbital, as between the atoms. Most metals' empty p shells aren't projected on, so their neighbours' counts and shares take in part of that weight.", "The empty d shell of Cs isn't projected on, so the other atoms' shares take in part of that weight.", "These states are calculated without spin–orbit coupling, which would split Cs 5p and Pt 5d.", "The remaining notes are on the crystal's structure and ground state.", "The gap in r²SCAN+rVV10 is typically 20 to 30% too narrow, by our tests."], "values": {"filled_shells": {"Cs 5p": {"electrons_per_atom": 6.0, "centre_eV": -8.87, "lower_mark_eV": -9.2, "upper_mark_eV": -8.3}, "Pd 4d": {"electrons_per_atom": 8.9, "centre_eV": -2.8, "lower_mark_eV": -5.3, "upper_mark_eV": -1.0}, "Pt 5d": {"electrons_per_atom": 8.7, "centre_eV": -2.86, "lower_mark_eV": -5.6, "upper_mark_eV": -0.8}, "S 3p": {"electrons_per_atom": 4.6, "centre_eV": -3.65, "lower_mark_eV": -6.0, "upper_mark_eV": -0.9}}, "shares_within_0.3_eV_of_the_valence_band_top_percent": {"Pt 5d": 45, "S 3p": 38, "Pd 4d": 12, "the rest": 6}, "shares_within_0.3_eV_of_the_conduction_band_bottom_percent": {"S 3p": 54, "Pd 4d": 30, "Pt 5d": 6, "the rest": 10}, "shares_of_the_highest_filled_state_percent": {"S 3p": 54, "Pt 5d": 45, "the rest": 1}, "shares_of_the_lowest_empty_state_percent": {"S 3p": 52, "Pd 4d": 39, "the rest": 9}}, "structure": {"cell": {"a": 6.45, "b": 10.682, "c": 13.657}, "sites": [["Cs", "8i", 0, 0, 0.3414], ["Pd", "4a", 0, 0, 0], ["Pt", "8e", 0.25, 0.25, 0], ["S", "16m", 0, 0.1716, 0.1095]], "relaxed_in": "r²SCAN+rVV10", "starting_structure": "a calculated one from the Open Quantum Materials Database"}, "ground_state": {"method": "r²SCAN+rVV10", "program": "our DFT code", "energy_above_hull_meV_per_atom": 0, "magnetic_order": "none"}, "notes_on_the_results": {"notes": ["The highest energy at which Cs 5p holds most of the states is −8.50 eV, and the next band begins 1.70 eV above that."]}, "run_times": {"this_property": ["Our DFT code, r²SCAN+rVV10 single point with density of states (9 atoms, 5×5×5 k-mesh, 11×11×11 k-mesh for the density of states): 23 s on 16 vCPUs (AMD EPYC)."]}}